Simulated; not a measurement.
{"formula": "CsF", "space_group": "Fm-3m", "property": "relaxed structure and ground state", "method": {"name": "vdW-DF-cx", "program": "VASP 6.6.1", "in_general": "The crystal is relaxed with density functional theory in VASP, a plane-wave PAW code, using vdW-DF-cx, a nonlocal van der Waals functional, with spin. DFT starts from a learned potential's guess (PET-MAD or PET-OMat) where that lies near the starting structure, and from the starting structure too where the guess goes far. A few collinear magnetic orders are tried wherever a moment survives, and the relaxation keeps the starting symmetry unless such an order lowers it. All this is at 0 K, for perfectly ordered crystals, without zero-point energy, spin–orbit coupling or a Hubbard U. VASP gives the energies, forces and stresses, and our own optimiser moves the atoms and the cell, with the stress corrected for the finite cutoff."}, "values": {"volume_Å3_per_atom": 26.86, "density_g_per_cm3": 4.7, "formation_energy_eV_per_atom": -2.763, "band_gap_eV": 5.59, "least_direct_gap_eV": 5.84, "magnetic_order": "none"}, "structure": {"cell": {"a": 5.99}, "sites": [["Cs", "4a", 0, 0, 0], ["F", "4b", 0.5, 0.5, 0.5]], "relaxed_in": "vdW-DF-cx", "starting_structure": "a measured one from the Crystallography Open Database", "before_relaxation": {"space_group": "Fm-3m", "cell": {"a": 6.008}, "sites": [["Cs", "4a", 0, 0, 0], ["F", "4b", 0.5, 0.5, 0.5]]}}, "measured": ["Measured at an unlisted temperature: a = 6.008 Å (Wyckoff, Crystal Structures, volume 1, 1963; COD 9008621). The relaxed volume is 0.9% smaller."], "notes_on_the_results": {"notes": ["Relaxed CsF: space group Fm-3m, 2 atoms in the primitive cell, 26.86 Å³ per atom, 4.70 g/cm³", "Neighbours: Cs has 6 F at 2.99 Å [CsF₆ octahedron]. F has 6 Cs at 2.99 Å.", "Formation energy: −2.763 eV per atom, from bcc Cs (space group Im-3m) and F₂ molecules.", "Magnetism: no moments survive from a start with parallel spins.", "Band gap (vdW-DF-cx): 5.59 eV, indirect, from X to Γ. The least direct gap is 5.84 eV, at X."]}, "run_times": {"this_calculation": ["VASP, vdW-DF-cx single point, 2 runs (2 atoms): 16 s (7×7×7 k-mesh) and 19 s (5×5×5 k-mesh, spin-polarised, light settings) on 16 vCPUs.", "The learned potential PET-OMat, finite-difference Hessian to precondition DFT's relaxation (2 atoms): 11 s on 4 vCPUs (AMD EPYC).", "VASP, vdW-DF-cx relaxation (2 atoms, 5×5×5 k-mesh, 2 steps): 21 s on 16 vCPUs (AMD EPYC).", "VASP, vdW-DF-cx single point with band energies (2 atoms, 6×6×6 k-mesh, bands at 52 k-points): 27 s on 16 vCPUs (Intel Xeon).", "Together these used 23 vCPU-minutes."]}}